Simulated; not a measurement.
{"formula": "LaRh2GeN", "space_group": "Cmcm", "property": "electric field gradients and quadrupole couplings", "method": {"name": "r²SCAN", "program": "dft", "known_error": "In our tests on 74 crystals, 83 quadrupole couplings of various elements lay typically 10% from the measured ones, and within 25% four times in five, though small ones can be far off."}, "notes": ["The gradients are for atoms at rest. Vzz is the tensor's principal value of largest size. A coupling is the size of eQVzz/h, for the isotope's tabulated quadrupole moment Q (Stone, IAEA, INDC(NDS)-0833, 2021)."], "caution": "Some of these results are doubtful; see the notes after them.", "values": {"sites": {"La": {"Vzz_1e21_V_per_m2": 10.2, "asymmetry": 0.08, "isotope": "139La", "quadrupole_coupling_size_MHz": 50.9, "highest_NQR_line_MHz": 10.9}, "Rh": {"Vzz_1e21_V_per_m2": -3.55, "asymmetry": 0.61}, "Ge": {"Vzz_1e21_V_per_m2": -4.42, "asymmetry": 0.46, "isotope": "73Ge", "quadrupole_coupling_size_MHz": 20.9, "highest_NQR_line_MHz": 3.43}, "N": {"Vzz_1e21_V_per_m2": 3.46, "asymmetry": 0.2, "Vzz_axis": "towards a neighbouring Rh", "isotope": "14N", "quadrupole_coupling_size_MHz": 1.71, "highest_NQR_line_MHz": 1.37}}}, "structure": {"cell": {"a": 3.73, "b": 12.014, "c": 7.248}, "sites": [["La", "4c", 0, 0.4633, 0.25], ["Rh", "8f", 0, 0.1648, 0.0479], ["Ge", "4c", 0, 0.7314, 0.25], ["N", "4a", 0, 0, 0]], "relaxed_in": "r²SCAN", "starting_structure": "a calculated one from the Alexandria database"}, "ground_state": {"method": "r²SCAN", "program": "dft", "energy_above_hull_meV_per_atom": 74, "magnetic_order": "none"}, "notes_on_the_results": {"notes": ["By Löwdin's projections, N's p orbital along the axis of Vzz holds 1.27 electrons, and the two across it 1.40 each on average. These counts move charge from anions to cations, so they compare only between sites with like neighbours, and to about 0.03 electron. In our tests an imbalance of under 0.2 electron followed the gradient poorly.", "At La, Rh and Ge, a coarser mesh of k-points may change the gradient by up to a quarter, or by 0.04 × 10²¹ V/m² where it is small."]}, "run_times": {"this_property": ["r²SCAN single point with electric field gradients, 2 runs (10 atoms): 14 s (1,152 k-points) and 30 s (2,400 k-points) on 16 vCPUs (AMD EPYC).", "r²SCAN single point (10 atoms, 540 k-points): 46 s on 4 vCPUs (Intel Xeon).", "Together these used 15 vCPU-minutes."]}}